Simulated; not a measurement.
{"material": "amorphous Zr₆₁Ta₃₃Nb₆ oxide", "nominal_atomic_percent": {"Nb": 1.88, "O": 68.7, "Ta": 10.33, "Zr": 19.09}, "how_its_cells_were_made": "The learned potential PET-MAD-S 1.6 cooled 6 melts of about 99 atoms (starting temperature 4100 to 4300 K) at 89 to 94 K/ps, with its pressure corrected to DFT's, to 45% of their starting temperature, and then to 300 K in a few ps. VASP, in r²SCAN+rVV10 without spin, then relaxed each glass's atoms and volume at 0 K. Springs kept the hot anions from pairing. So fast a quench leaves more disorder than a real glass has, and the composition may really crystallise or unmix.", "cell": "Number 6 of 6. One cell's values scatter about the glass's.", "atoms_in_the_cell": {"Nb": 2, "O": 68, "Ta": 10, "Zr": 19}, "structure": {"method": "A learned potential's quench, last relaxed in r²SCAN+rVV10 by our DFT code.", "cubic_cell_side_angstrom": 10.89, "positions_angstrom": {"Nb": [[3.37, 2.72, 9.55], [7.95, 6.39, 10.42]], "O": [[1.23, 5.8, 4.28], [6.91, 8.24, 10.38], [10.79, 3.08, 3.03], [10.63, 2.69, 7.3], [9.7, 6.89, 10.22], [8.57, 8.51, 8.14], [7.07, 5.51, 4.06], [2.58, 9.77, 1.54], [5.19, 5.58, 5.83], [10.44, 9.17, 6.1], [6.86, 4.28, 7.21], [6.86, 2.29, 3.88], [6.54, 10.5, 9.2], [4.04, 10.31, 7.17], [6.97, 1.53, 0.22], [6.62, 8.03, 3.27], [9.14, 10.36, 10.06], [2.3, 3.87, 2.95], [4.16, 6.14, 3.48], [0.38, 9.14, 0.24], [7.68, 9.99, 1.94], [3.34, 9.02, 9.76], [1.83, 1.21, 2.0], [10.58, 7.03, 2.42], [5.41, 10.29, 1.03], [2.44, 1.75, 7.91], [5.47, 1.92, 6.11], [9.0, 2.59, 9.67], [1.98, 0.55, 10.42], [4.24, 0.87, 9.46], [1.77, 3.23, 5.33], [0.07, 4.56, 0.35], [0.9, 5.2, 7.19], [10.64, 7.25, 7.8], [1.07, 8.66, 4.22], [9.34, 4.89, 2.48], [8.63, 0.19, 4.67], [7.88, 4.64, 0.03], [5.88, 10.81, 4.01], [2.13, 6.76, 1.35], [10.41, 1.55, 0.54], [4.96, 3.47, 8.98], [3.01, 1.08, 4.44], [2.83, 6.85, 5.88], [1.56, 7.01, 9.69], [8.57, 3.34, 5.57], [4.78, 1.51, 2.33], [8.98, 8.71, 3.95], [0.48, 10.33, 8.56], [6.99, 6.46, 8.65], [4.73, 7.73, 1.05], [8.56, 2.03, 2.19], [9.28, 5.09, 8.32], [4.84, 7.58, 7.74], [4.59, 3.49, 4.35], [1.97, 8.86, 7.09], [3.4, 4.37, 6.99], [6.56, 10.09, 6.72], [4.79, 8.52, 4.97], [7.75, 7.01, 1.38], [3.46, 2.59, 0.42], [10.85, 10.18, 2.49], [0.12, 1.04, 4.51], [7.5, 1.57, 7.96], [9.69, 6.5, 5.32], [7.16, 7.65, 5.98], [4.16, 6.03, 9.73], [1.8, 3.88, 9.2]], "Ta": [[1.48, 3.36, 7.21], [0.6, 0.14, 0.83], [6.41, 8.64, 1.3], [4.79, 1.54, 4.29], [10.38, 9.97, 4.47], [3.27, 7.35, 10.67], [1.56, 2.22, 3.59], [8.0, 0.87, 9.74], [5.58, 6.8, 4.38], [3.71, 8.44, 6.54]], "Zr": [[1.22, 8.4, 2.17], [5.55, 0.75, 7.73], [6.51, 3.85, 5.23], [7.19, 9.52, 4.86], [8.73, 6.72, 7.08], [0.61, 5.14, 2.38], [0.74, 7.28, 5.89], [9.16, 2.12, 4.1], [5.05, 5.24, 7.95], [6.81, 0.87, 2.14], [10.37, 8.85, 9.25], [2.43, 10.52, 8.56], [9.36, 3.36, 0.81], [3.69, 0.46, 0.83], [8.71, 3.26, 7.7], [6.61, 8.65, 8.29], [3.08, 4.94, 4.86], [8.74, 6.67, 3.26], [0.37, 5.56, 9.22]]}}, "density": {"method": "The volume that VASP's r²SCAN+rVV10 gave after the learned potential's quench.", "known_error": "It was 4% from the measured density (root mean square) in 45 oxide glasses and dense films.", "g_per_cm3": 6.19}, "thermal_conductivity": {"method": "Calculated by the harmonic theory of Allen and Feldman, in r²SCAN+rVV10 without spin, by our plane-wave PAW DFT code. That relaxed the cell's atoms again at its volume, to 0.003 eV/Å, and found its force constants by perturbation theory, at 500 eV and Γ. They were interpolated to 4×4×4 wavevectors, with the long-ranged forces of the Born charges. A mode's diffusivity sums its couplings to the others by the heat flux, and we gave that sum's delta function a Gaussian's standard deviation of 1.1 meV, which is four spacings of the lower half of the modes. The modes have Bose–Einstein statistics, and the structure is frozen at every temperature. Anharmonicity, the long free paths of sound waves, any electrons' heat and a film's interfaces are left out.", "known_error": "It usually reads low, and it failed its check on films. For about 55 bulk oxide glasses at room temperature, it gave a median 0.8 of the measured value, and 0.65 to 1.1 for eight in ten. About a quarter of those were measured as diffusivities, which we multiplied by our own heat capacities. For 19 oxide and nitride films the median was 0.8 too, but that range was 0.5 to 1.6, and it predicted the changes between one laboratory's films no better than assuming none. In–Zn and In–Ga–Zn oxides read 0.45 to 0.75, and no oxide of Hf or Zr could be checked. Other temperatures are nearly unchecked, and the cold values can be much lower still, as Si₃N₄'s was at 100 K.", "at_300_k_w_per_m_k": 0.87, "along_x_y_and_z_at_300_k_w_per_m_k": [0.902, 0.907, 0.802], "by_temperature_w_per_m_k": {"100 K": 0.406, "150 K": 0.581, "200 K": 0.709, "250 K": 0.803, "300 K": 0.87, "400 K": 0.956, "500 K": 1.0, "600 K": 1.03}}, "dielectric_response": {"method": "Perturbation theory in r²SCAN+rVV10 by our DFT code, on a shifted 2×2×2 mesh, with the ions' part from the harmonic modes at Γ. One soft mode can dominate that part in a cell.", "known_error": "These weren't themselves checked against measurements. In 356 oxide cells both constants were a median 2% above those of a method in VASP, whose static constant erred by about 25% against measured oxides. That one was 1.6 to 1.8 times too high for five of nine films with much La or Zr, and only 0.4 to 0.6 of the four highest measured constants, those of Nb₂O₅, SrTa₂O₆, LaLuO₃ and a bismuth borate.", "electronic_dielectric_constant": 4.54, "static_dielectric_constant": 22.3, "mean_born_charges_e": {"Nb": 5.18, "O": -2.53, "Ta": 6.0, "Zr": 5.34}}, "run_times": ["r²SCAN+rVV10 relaxation, perturbation theory with a field and Allen–Feldman sums in our DFT code (99 atoms): 490 s on 16 vCPUs (AMD EPYC)."]}